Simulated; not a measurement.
{"formula": "CsAgFeF6", "space_group": "Pnma", "property": "orbital make-up of the electronic states", "method": {"name": "r²SCAN+U (U = 2.5 eV on Fe), with Löwdin's projections of the states", "program": "our DFT code", "known_error": "In our tests on eleven compounds of Cr to Ni, VASP's U, which acts on other orbitals than our DFT code's, gave the d states 1 to 9 points more of the valence edge, in one made the lowest empty state another band's, and moved the d states' centre up by up to 0.4 eV and the anion's p down by up to 0.6 in the five where those were compared, while another choice of orbitals often changes a share by 10 to 60% of itself."}, "notes": ["Our DFT code projects the states on free atoms' orbitals, made orthogonal by Löwdin's method, and our own script averages over energy, so counts and shares are approximate.", "A shell's centre is the mean energy of the middle 80% of its filled states, over all its element's atoms, and its marks are the means around their 10% and 90% points. Its count includes its share of the bonds, so a formally empty shell has one too.", "What a shell has below the lowest energy that is counted, as in the 2s bands of N, O and F, is left out, so its count can be short.", "Energies are from the valence-band top, and states are counted down to −12 eV, or −17 for Cs 5p. A shell may have gaps between its marks, so its centre is a mean and needn't be a level. Weight in a distant band can pull a mark far out, and the centre too.", "The U lowers the filled states of the shell that it acts on and raises the empty ones, so these figures depend on its size.", "The shares of the highest filled and the lowest empty state are means over any states that are degenerate with them. Those within 0.3 eV can differ, since a flatter band nearby can outweigh that state.", "The rest of the states lies in shells that aren't named, such as most elements' outer s, or in no orbital, as between the atoms. Most metals' empty p shells aren't projected on, so their neighbours' counts and shares take in part of that weight.", "The empty d shell of Cs isn't projected on, so the other atoms' shares take in part of that weight.", "These states are calculated without spin–orbit coupling, which would split Cs 5p.", "The remaining notes are on the crystal's structure and ground state.", "r²SCAN+U can choose the wrong magnetic order, or give one to a crystal that really has none."], "caution": "The crystal's structure or ground state is in some doubt; see the notes after the results.", "values": {"filled_shells": {"Cs 5p": {"electrons_per_atom": 6.0, "centre_eV": -5.4, "lower_mark_eV": -5.7, "upper_mark_eV": -4.2}, "Ag 4d": {"electrons_per_atom": 9.3, "centre_eV": -2.22, "lower_mark_eV": -4.6, "upper_mark_eV": -0.4}, "Fe 3d": {"electrons_per_atom": 5.5, "centre_eV": -5.62, "lower_mark_eV": -6.9, "upper_mark_eV": -1.8}, "F 2p": {"electrons_per_atom": 5.7, "centre_eV": -2.89, "lower_mark_eV": -5.1, "upper_mark_eV": -1.2}}, "shares_within_0.3_eV_of_the_valence_band_top_percent": {"F 2p": 47, "Ag 4d": 47, "Fe 3d": 5, "the rest": 2}, "shares_within_0.3_eV_of_the_conduction_band_bottom_percent": {"Ag 4d": 61, "F 2p": 35, "Fe 3d": 1, "the rest": 3}, "shares_of_the_highest_filled_state_percent": {"F 2p": 47, "Ag 4d": 44, "Fe 3d": 7, "the rest": 2}, "shares_of_the_lowest_empty_state_percent": {"Ag 4d": 62, "F 2p": 34, "Fe 3d": 1, "the rest": 4}}, "structure": {"cell": {"a": 7.301, "b": 7.607, "c": 10.575}, "sites": [["Cs", "4c", 0.0213, 0.25, 0.3753], ["Ag", "4c", 0.1926, 0.25, 0.7449], ["Fe", "4a", 0, 0, 0], ["F", "4c", 0.0676, 0.25, 0.0093], ["F", "4c", 0.4387, 0.25, 0.8388], ["F", "8d", 0.124, 0.5134, 0.8387], ["F", "8d", 0.2256, 0.555, 0.0836]], "relaxed_in": "r²SCAN+U (U = 2.5 eV on Fe)", "starting_structure": "a measured one from the Crystallography Open Database"}, "ground_state": {"method": "r²SCAN+U", "program": "our DFT code", "energy_above_hull_meV_per_atom": 0, "magnetic_order": "antiferromagnetic"}, "notes_on_the_results": {"notes": ["The highest energy at which Cs 5p holds most of the states is −5.26 eV, with no empty range between that and the next filled states.", "The remaining notes are on the crystal's structure and ground state.", "In its magnetic order, a distortion strains the crystal by up to 0.4% and shifts atoms by up to 0.08 Å, which is averaged out in the structure that is given.", "The crystal has moments on Ag, which has no U, and in our tests on such compounds the gap in r²SCAN+U was typically a third of HSE06's."]}, "run_times": {"this_property": ["Our DFT code, r²SCAN+U single point with density of states (72 atoms, 36 k-points, 192-point k-mesh for the density of states, spin-polarised): 27 min on 16 vCPUs (AMD EPYC)."]}}